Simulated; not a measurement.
{"formula": "Cr2WF8", "space_group": "P-1", "property": "magnetic ground state among collinear orders", "method": {"name": "r²SCAN+U (U = 1 eV on Cr and 3 eV on W)", "program": "dft", "known_error": "On oxides and halides with a U in our tests, it told rightly whether a magnet has a net moment or is an antiferromagnet in 158 of 184, missed measured ordered moments by 0.3 μB on average, and gave an order to 10 of 11 that really have none. Its competing phases and elements may have used any of our builds. Put on one zero, their energies agreed within 0.13 meV per atom in nine of ten, but about one magnetic run in fifty ended in another state."}, "notes": ["The moments are spins alone, and a site's is that within a sphere whose radius is about 0.4 of its atom's shortest bond. That holds only a third to three quarters of a 4d or 5d ion's spin.", "The values with spin–orbit coupling rest on a further run, with no atom moved and the spins started along c. All the others leave it out.", "The gap in r²SCAN+U may be too narrow, but a U on Mo or W can also open a gap in a crystal that is really a metal.", "The magnetic orders were compared without spin–orbit coupling, which is strong on W, and can change which is lowest."], "caution": "Some of these results are doubtful; see the notes after them.", "values": {"magnetic_order": "antiferromagnetic", "kind_of_order_is_decided_in_this_method": true, "net_moment_μB_per_formula_unit": 0.0, "site_moments_μB": {"Cr": [3.13, -3.13], "W": [0.9, -0.9]}, "with_spin_orbit": {"sizes_of_spin_moments_μB": {"Cr": 3.13, "W": 0.88}}, "without_it_on_the_same_k_points": {"sizes_of_spin_moments_μB": {"Cr": 3.13, "W": 0.9}}, "list_of_orders": [{"order": "the ground state's order (spins opposed in all of the Cr–Cr pairs at 3.24 Å, none at 3.38 Å, half of the Cr–W pairs at 3.86 Å, all at 3.99 Å, all of the Cr–Cr pairs at 4.02 Å, all at 4.33 Å and none at 4.36 Å)", "energy_meV_per_magnetic_atom": -20}, {"order": "spins opposed in none of the Cr–Cr pairs at 3.24 Å, all at 3.38 Å, all of the Cr–W pairs at 3.86 Å, all at 3.99 Å, all of the Cr–Cr pairs at 4.02 Å, all at 4.33 Å and none at 4.36 Å", "energy_meV_per_magnetic_atom": -16.9}, {"order": "spins opposed in all of the Cr–Cr pairs at 3.24 Å, none at 3.38 Å, half of the Cr–W pairs at 3.86 Å, none at 3.99 Å, all of the Cr–Cr pairs at 4.02 Å, none at 4.33 Å and all at 4.36 Å", "energy_meV_per_magnetic_atom": -15.7}, {"order": "Cr opposed to W (spins opposed in none of the Cr–Cr pairs at 3.24 Å, none at 3.38 Å, all of the Cr–W pairs at 3.86 Å, all at 3.99 Å, none of the Cr–Cr pairs at 4.02 Å, none at 4.33 Å and none at 4.36 Å)", "energy_meV_per_magnetic_atom": -12.1}, {"order": "parallel spins", "energy_meV_per_magnetic_atom": 0}]}, "structure": {"cell": {"a": 4.01, "b": 5.866, "c": 6.536, "alpha": 68.66, "beta": 87.91, "gamma": 88.51}, "sites": [["Cr", "2i", 0.2386, 0.3516, 0.3919], ["W", "1a", 0, 0, 0], ["F", "2i", 0.2319, 0.1049, 0.6984], ["F", "2i", 0.2438, 0.6898, 0.1423], ["F", "2i", 0.2618, 0.6368, 0.6028], ["F", "2i", 0.2535, 0.1806, 0.1366]], "relaxed_in": "r²SCAN+U (U = 1 eV on Cr and 3 eV on W)", "starting_structure": "a calculated one from the Alexandria database"}, "ground_state": {"method": "r²SCAN+U", "program": "dft", "energy_above_hull_meV_per_atom": 191}, "notes_on_the_results": {"notes": ["By their coarse meshes of k-points, the list's energies can be several meV off.", "The lowest calculated mixture of competing phases rests on the fitted energy of W, with which that metal's compounds are usually off by 0.1 eV for each of its atoms, and seldom by over 0.3. Alloys and other metal-rich compounds of W are left out in r²SCAN+U, and one of them might lower the mixture.", "Spins are opposed in all of the Cr–Cr pairs at 3.18 Å and in none at 3.41 Å. The spins form alternating (−1 1 2) layers, 2.5 Å apart. The pairs that F bridges at over 140° are Cr–F–W at 3.85 Å (145 to 146°), half opposed; Cr–F–W at 3.98 Å (145°), all opposed; and Cr–F–Cr at 4.01 Å (175°), all opposed.", "This is the lowest state found from 24 collinear starts. The list's distances and energies, per Cr or W atom, are from rougher runs with fewer k-points, on the structure relaxed from parallel spins. With the two compared states relaxed and with the full k-points, this state lies 23 meV per Cr or W atom below parallel spins. The list leaves out further states, from −14.5 up.", "The electrons with a U may settle in several states, and this is the lowest that a search found in this cell."]}}